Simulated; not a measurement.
{"formula": "Ag6TaVS8", "space_group": "P-4m2", "property": "Seebeck coefficient against doping and temperature", "of": {"carriers": "electrons"}, "method": {"name": "Boltzmann equation at a constant relaxation time, on r²SCAN's bands with spin–orbit coupling and without rVV10", "program": "The DFT code and BoltzTraP2 26.3.1", "known_error": "In our tests on 18 doped crystals with gaps under 1 eV in r²SCAN, it missed 76 measured coefficients by 24 μV/K in the median, and nine in ten by under 100. Our checks add no k-points between the lines that a note describes, so a value can occasionally be off by several times what they show, above all where many bands cross near an edge, as in a supercell."}, "notes": ["Each mass is that of one parabolic band with as many electrons and the same conductivity or Seebeck coefficient. Those are of the electrons alone, and count the undoped crystal's own among them.", "The values without an axis are for grains of all orientations side by side.", "While one sign of carrier conducts, the coefficient depends on how the relaxation time changes with energy, and not on its length. The second set of values has scattering in proportion to the density of states, which in doped crystals missed measurements by more, nearly always falling short, and sometimes had the wrong sign.", "The highest power factor is sought among the dopings of 10¹⁷ to 10²¹ per cm³ that give the coefficient the carriers' own sign, and leave the Fermi level within 0.5 eV of the gap.", "Doping only moves the Fermi level in the static crystal's bands, which is crude at 10²¹ per cm³. Phonon drag and polarons are left out, and whether the crystal can be so doped or so heated isn't calculated.", "The remaining notes are on the crystal's structure and ground state.", "r²SCAN+rVV10 puts Cu's and Ag's filled d levels too high, so such a compound's gap is typically 0.6 to 1.1 eV too narrow, and can close."], "caution": "Some of these results are doubtful; see the notes after them.", "structure": {"cell": {"a": 8.437, "c": 5.973}, "sites": [["Ag", "1a", 0, 0, 0], ["Ag", "1b", 0.5, 0.5, 0], ["Ag", "4i", 0.2479, 0.2479, 0.5], ["Ta", "1c", 0.5, 0.5, 0.5], ["V", "1d", 0, 0, 0.5], ["S", "4j", 0.2159, 0, 0.2827], ["S", "4k", 0.2738, 0.5, 0.2752]], "relaxed_in": "r²SCAN+rVV10", "starting_structure": "a calculated one from the Open Quantum Materials Database"}, "values": {"net_doping_per_cm3": [1e+18, 1e+19, 1e+20, 1e+21], "seebeck_coefficient_microvolt_per_K": {"300 K": [-721, -522, -323, -117], "600 K": [-738, -554, -355, -150], "900 K": [458, -343, -366, -163]}, "seebeck_coefficient_with_scattering_by_density_of_states_microvolt_per_K": {"300 K": [-720, -522, -322, -106], "600 K": [-661, -544, -345, -137], "900 K": [562, 1, -352, -156]}, "seebeck_coefficient_by_axis_microvolt_per_K": {"a": {"300 K": [-781, -582, -383, -171], "600 K": [-747, -590, -391, -181], "900 K": [593, -145, -384, -183]}, "c": {"300 K": [-710, -511, -312, -103], "600 K": [-735, -544, -344, -139], "900 K": [285, -437, -360, -156]}}, "conductivity_over_relaxation_time_1e18_per_ohm_m_s": {"300 K": [0.0056, 0.055, 0.55, 5.1], "600 K": [0.0041, 0.041, 0.4, 3.5], "900 K": [0.033, 0.035, 0.29, 2.5]}, "conductivity_over_relaxation_time_by_axis_1e18_per_ohm_m_s": {"a": {"300 K": [0.0013, 0.013, 0.13, 1.6], "600 K": [0.0014, 0.014, 0.14, 1.4], "900 K": [0.028, 0.017, 0.12, 1.1]}, "c": {"300 K": [0.014, 0.14, 1.4, 12], "600 K": [0.0094, 0.093, 0.92, 7.8], "900 K": [0.043, 0.072, 0.64, 5.5]}}, "undoped_seebeck_coefficient_microvolt_per_K": {"600 K": 708, "900 K": 543}, "undoped_seebeck_coefficient_with_scattering_by_density_of_states_microvolt_per_K": {"600 K": 809, "900 K": 568}, "undoped_seebeck_coefficient_by_axis_microvolt_per_K": {"a": {"600 K": 864, "900 K": 622}, "c": {"600 K": 487, "900 K": 428}}, "undoped_conductivity_over_relaxation_time_1e18_per_ohm_m_s": {"600 K": 0.001, "900 K": 0.042}, "undoped_conductivity_over_relaxation_time_by_axis_1e18_per_ohm_m_s": {"a": {"600 K": 0.00092, "900 K": 0.037}, "c": {"600 K": 0.0013, "900 K": 0.051}}, "undoped_carriers_of_each_sign_per_cm3": {"600 K": 3.4e+16, "900 K": 1.5e+18}, "fermi_level_above_the_conduction_band_bottom_eV": {"300 K": [-0.17, -0.11, -0.05, 0.03], "600 K": [-0.38, -0.26, -0.14, 0.0], "900 K": [-0.54, -0.42, -0.24, -0.05]}, "conductivity_mass_in_electron_masses": {"300 K": [5.1, 5.1, 5.1, 5.5], "600 K": [6.9, 7.0, 7.0, 7.9], "900 K": [9.6, 9.6, 9.8, 11]}, "seebeck_mass_in_electron_masses": {"300 K": [5.8, 5.8, 5.7, 4.4], "600 K": [3.7, 3.7, 3.7, 3.1], "900 K": [2.8, 2.8, 2.7, 2.3]}, "highest_power_factor_over_relaxation_time_1e10_W_per_m_K2_s": {"300 K": 8.8, "600 K": 8.8, "900 K": 7.2}, "doping_at_that_power_factor_per_cm3": {"300 K": 5e+20, "600 K": 6e+20, "900 K": 7e+20}, "seebeck_coefficient_at_that_power_factor_microvolt_per_K": {"300 K": -187, "600 K": -196, "900 K": -202}, "gap_of_these_bands_eV": 0.97}, "ground_state": {"method": "r²SCAN+rVV10", "program": "dft", "energy_above_hull_meV_per_atom": 46, "magnetic_order": "none"}, "notes_on_the_results": {"notes": ["The undoped crystal's own electrons and holes change the coefficient by 10 μV/K or more up to 10¹⁸ per cm³ at 600 K and up to 10¹⁹ at 900 K, and the second set's often at heavier doping and lower temperature too. Those values, of which some even have their sign reversed, hang on the gap, and on giving electrons and holes the same relaxation time. r²SCAN usually makes a gap too narrow. HSE06 gives these bands a gap of 1.84 eV.", "The electrons are so heavy that they may hop rather than move in bands, which the calculation assumes.", "The bands have a gap of 0.97 eV, against a gap of 1.02 eV without spin–orbit coupling.", "Within 0.3 eV of their bottom, the conduction bands have minima at Γ (one valley) and at M (one valley, 0.01 eV higher). Valleys with a barrier of under 15 meV between them count as one. Where two bands cross, the interpolation can make the crossing look like a valley.", "The sums count the calculated bands' states within 1.2 eV of the band edges, with BoltzTraP2's limit on the Fermi function's argument (fd._FD_XMAX) set to 60. For the second set, our script finds the mean squared velocity at each energy in bins of 0.005 meV, on up to eight randomly shifted k-meshes.", "BoltzTraP2 interpolated the bands from 370 k-points that symmetry leaves distinct, and misses further points near the edges by about 1 meV. The crystal's lattice planes lie up to 8.4 Å apart, so each k-point near a band edge was put on a line of 20 across the zone, at right angles to those planes. As a check, the sums were repeated with lines of half as many, with other random shifts. That changes the given tables of Seebeck coefficients and conductivities by 3% or less, with a coefficient's size taken as at least 86 μV/K and at most 500.", "The undoped values hang on the gap, and the coefficient above all on the assumption that electrons and holes have the same relaxation time. At 600 K they hold only for a perfect crystal, since a real one's defects can outnumber so few carriers. At 300 K so few carriers cross the gap that they aren't given."]}, "run_times": {"this_property": ["r²SCAN single point, 2 runs (16 atoms): 15 s (24 k-points) and 42 s (175 k-points) on 4 vCPUs (AMD EPYC).", "r²SCAN single point with band energies (16 atoms, 24 k-points, bands at 59 k-points): 20 s on 16 vCPUs (AMD EPYC).", "r²SCAN single point with band energies (16 atoms, 24 k-points, bands at 24 k-points): 28 s on 4 vCPUs (AMD EPYC).", "r²SCAN+SOC single point with band energies, 2 runs (16 atoms, 24 k-points): 40 s (bands at 24 k-points) and 2.4 min (bands at 133 k-points) on 16 vCPUs (Intel Xeon).", "r²SCAN+SOC single point with band energies, 2 runs (16 atoms, 24 k-points): 2.5 min (bands at 129 k-points) and 6.2 min (bands at 130 k-points) on 16 vCPUs (Intel Xeon).", "BoltzTraP2, band interpolation and Boltzmann transport, 2 runs (16 atoms, 24 bands): 15 s (160 irreducible k-points) and 19 s (370 irreducible k-points) on 4 vCPUs (AMD EPYC).", "BoltzTraP2, band interpolation and search for valleys (16 atoms, 24 bands, 117 irreducible k-points): 3 s on 4 vCPUs (AMD EPYC).", "Together these used 3.4 vCPU-hours."]}}